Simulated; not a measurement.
{"formula": "Tl4Y3InS8", "space_group": "R-3m", "property": "electric field gradients and quadrupole couplings", "method": {"name": "r²SCAN+rVV10", "program": "dft", "known_error": "In our tests on 74 crystals, 83 quadrupole couplings of various elements lay typically 10% from the measured ones, and within 25% four times in five, though small ones can be far off."}, "notes": ["The gradients are for atoms at rest. Vzz is the tensor's principal value of largest size. A coupling is the size of eQVzz/h, for the isotope's tabulated quadrupole moment Q (Stone, IAEA, INDC(NDS)-0833, 2021). A site's number counts its element's sites in the structure's order.", "Spin–orbit coupling is left out, which can move the gradients at and beside Tl and In. In our tests it moved some heavy elements' by next to nothing, and Bi's in Bi₂Se₃ by over half.", "We haven't compared a gradient at Tl1 and Tl2 with measurement, so the known error doesn't cover it."], "caution": "The crystal's structure or ground state is in some doubt; see the notes after the results.", "values": {"sites": {"Tl1": {"Vzz_1e21_V_per_m2": -7.63, "asymmetry": 0.0}, "Tl2": {"Vzz_1e21_V_per_m2": -8.48, "asymmetry": 0.04}, "Y": {"Vzz_1e21_V_per_m2": 2.1, "asymmetry": 0.13}, "In": {"Vzz_1e21_V_per_m2": 0.32, "asymmetry": 0.0, "Vzz_axis": "along c", "isotope": "115In", "quadrupole_coupling_size_MHz": 5.95, "highest_NQR_line_MHz": 0.991}, "S1": {"Vzz_1e21_V_per_m2": 1.39, "asymmetry": 0.0, "isotope": "33S", "quadrupole_coupling_size_MHz": 2.33, "highest_NQR_line_MHz": 1.17}, "S2": {"Vzz_1e21_V_per_m2": 5.97, "asymmetry": 0.21, "isotope": "33S", "quadrupole_coupling_size_MHz": 10.0, "highest_NQR_line_MHz": 5.05}}}, "structure": {"cell": {"a": 7.919, "c": 22.406}, "sites": [["Tl", "3a", 0, 0, 0], ["Tl", "9e", 0.5, 0, 0], ["Y", "9d", 0.5, 0, 0.5], ["In", "3b", 0, 0, 0.5], ["S", "6c", 0, 0, 0.2335], ["S", "18h", 0.163, 0.837, 0.5662]], "relaxed_in": "r²SCAN+rVV10", "starting_structure": "a calculated one from the Alexandria database"}, "ground_state": {"method": "r²SCAN+rVV10", "program": "dft", "energy_above_hull_meV_per_atom": 24, "magnetic_order": "none"}, "notes_on_the_results": {"notes": ["By Löwdin's projections, In's p orbital along the axis of Vzz holds 0.51 electrons, and the two across it 0.52 each on average. These counts move charge from anions to cations, so they compare only between sites with like neighbours, and to about 0.03 electron. In our tests an imbalance of under 0.2 electron followed the gradient poorly.", "The remaining notes are on the crystal's structure and ground state.", "In r²SCAN+rVV10, a gap as narrow as this crystal's is often half the real one, or less."]}, "run_times": {"this_property": ["r²SCAN+rVV10 single point with electric field gradients (16 atoms, 100 k-points): 34 s on 4 vCPUs (Intel Xeon).", "r²SCAN+rVV10 single point (16 atoms, 100 k-points): 34 s on 4 vCPUs (Intel Xeon).", "Together these used 4.5 vCPU-minutes."]}}